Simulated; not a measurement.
{"formula": "Sc3Fe7Ga2", "space_group": "R-3m", "property": "Bader charges", "method": {"name": "r²SCAN, with Bader's analysis of the density", "program": "our DFT code", "known_error": "In our tests on over 100 crystals, our DFT code's and VASP's mean charges of an element differed by 0.01 e in the median, and by about 0.3 e at most, in perchlorates, where our DFT code's match a calculation with all the electrons."}, "notes": ["Sites are numbered by element in the order of the structure's list, and are given only where an element's atoms differ by 0.05 e or more.", "A Bader charge is not an oxidation state: in a salt it's usually smaller, and in an alloy it also counts how the atoms share the space.", "Our own script averages the atoms' charges, and gives any maximum of the density on a bond between two like atoms of a non-metal or metalloid to those atoms.", "Electrons between the atoms, as in an electride, count as an atom's unless the density has a maximum there.", "The remaining notes are on the crystal's structure and ground state.", "r²SCAN puts the magnetic metals Cr, Fe and Co too low in energy beside many of their compounds, so one that has been made can seem unstable, most of all where that element is among its competing phases.", "r²SCAN can give a metal moments that are too large, or that the real one lacks, and can choose the wrong order."], "values": {"mean_charges_e": {"Sc": 1.5, "Fe": -0.5, "Ga": -0.48}, "charges_of_unlike_sites_e": {"Fe1": -0.58, "Fe2": -0.49}, "mean_basin_volumes_Å3": {"Sc": 11.4, "Fe": 15.7, "Ga": 16.0}}, "structure": {"cell": {"a": 5.04, "c": 23.978}, "sites": [["Sc", "3a", 0, 0, 0], ["Sc", "6c", 0, 0, 0.1416], ["Fe", "3b", 0, 0, 0.5], ["Fe", "18h", 0.1665, 0.8335, 0.2488], ["Ga", "6c", 0, 0, 0.3328]], "relaxed_in": "r²SCAN", "starting_structure": "a guess, made by putting other elements into a known structure and scaling its cell"}, "ground_state": {"method": "r²SCAN", "program": "our DFT code", "energy_above_hull_meV_per_atom": 46, "magnetic_order": "ferrimagnetic"}, "run_times": {"this_property": ["Our DFT code, r²SCAN single point with Bader charges (12 atoms, 784 k-points, spin-polarised): 23 s on 16 vCPUs (AMD EPYC)."]}}